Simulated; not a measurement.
{"formula": "La5ZnTe4", "space_group": "I4/m", "property": "Bader charges", "method": {"name": "r²SCAN+rVV10, with Bader's analysis of the density", "program": "our DFT code", "known_error": "In our tests on over 100 crystals, our DFT code's and VASP's mean charges of an element differed by 0.01 e in the median, and by about 0.3 e at most, in perchlorates, where our DFT code's match a calculation with all the electrons."}, "notes": ["Sites are numbered by element in the order of the structure's list, and are given only where an element's atoms differ by 0.05 e or more.", "A Bader charge is not an oxidation state: in a salt it's usually smaller, and in an alloy it also counts how the atoms share the space.", "Our own script averages the atoms' charges, and gives any maximum of the density on a bond between two like atoms of a non-metal or metalloid to those atoms.", "Electrons between the atoms, as in an electride, count as an atom's unless the density has a maximum there.", "The values leave out spin–orbit coupling."], "values": {"mean_charges_e": {"La": 1.46, "Zn": -1.61, "Te": -1.43}, "charges_of_unlike_sites_e": {"La1": 1.41, "La2": 1.48}, "mean_basin_volumes_Å3": {"La": 25.3, "Zn": 36.8, "Te": 42.1}}, "structure": {"cell": {"a": 10.152, "c": 6.431}, "sites": [["La", "2a", 0, 0, 0], ["La", "8h", 0.2103, 0.4018, 0], ["Zn", "2b", 0, 0, 0.5], ["Te", "8h", 0.0951, 0.6968, 0]], "relaxed_in": "r²SCAN+rVV10", "starting_structure": "a calculated one from the Alexandria database"}, "ground_state": {"method": "r²SCAN+rVV10", "program": "our DFT code", "energy_above_hull_meV_per_atom": 11, "magnetic_order": "none"}, "run_times": {"this_property": ["Our DFT code, r²SCAN+rVV10 single point with Bader charges (10 atoms, 256 k-points): 18 s on 16 vCPUs (AMD EPYC)."]}}